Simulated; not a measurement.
{"formula": "Ag2MgSnS4", "space_group": "I-4", "property": "point defect", "of": {"defect": "F on S's site"}, "method": {"name": "HSE06 supercell at one k-point, with the atoms held where r²SCAN left them after a search in PBEsol, and corrected for its size", "program": "VASP 6.6.1, with our DFT code for the band gap and the permittivities, and pydefect 0.10.1 for the correction", "known_error": "Twenty donors' levels were 0.13 eV from measured ones on average, but the eight deeper than 0.1 eV were 0.3 off and the worst 1.2."}, "notes": ["Charges from +1 to −1 were calculated, in a supercell of 48 atoms whose images lie 10.8 Å apart. There, at one mean-value k-point, away from Γ, VASP relaxed nine defect structures with PBEsol, and then, with r²SCAN, the best at each charge that the defect held. A relaxation stops, often at its first step in the second functional, once it is predicted to gain under 4 meV more in the first or 8 meV in the second, and that gain is counted. One that runs out of steps may have up to 50 meV left. The size correction (after Kumagai and Oba) uses a static permittivity of 8.4.", "VASP then ran HSE06 on four of the defect's structures and on the perfect cell, with the atoms held. Those are the states that were stable in r²SCAN or might become so, and the hybrid hasn't tested any other charge. The valence-band top is the perfect cell's highest level, moved by r²SCAN's step from its k-point to the true top, and the gap of 1.9 eV is HSE06's by our DFT code. These values leave out spin–orbit coupling, which hardly changes the ground state's gap.", "Only the nearest neighbours are listed, so longer bonds may be left out.", "The remaining notes are on the crystal's structure and ground state.", "r²SCAN puts Cu's and Ag's filled d levels too high, so such a compound's gap is typically 0.6 to 1.1 eV too narrow, and can close."], "caution": "Some of these results are doubtful; see the notes after them.", "structure": {"cell": {"a": 5.84, "c": 11.214}, "sites": [["Ag", "2a", 0, 0, 0], ["Ag", "2c", 0, 0.5, 0.25], ["Mg", "2b", 0, 0, 0.5], ["Sn", "2d", 0, 0.5, 0.75], ["S", "8g", 0.2306, 0.254, 0.6254]], "relaxed_in": "r²SCAN", "starting_structure": "a calculated one from the Alexandria database"}, "values": {"host_band_gap_eV": 1.93, "stable_charges": null, "transition_levels": [{"charges": "+1/-1", "above_valence_band_eV": null, "below_conduction_band_eV": null}]}, "ground_state": {"method": "r²SCAN", "program": "our DFT code", "energy_above_hull_meV_per_atom": 5, "magnetic_order": "none"}, "notes_on_the_results": {"notes": ["As the Fermi level rises through the gap, the defect's charge seems to go from +1 to −1. (+1/−1) isn't settled: at a charge of 0, the study in r²SCAN, with self-interaction taken out, traps its electron, and the hybrid binds it less than that study does, and by under 0.6 eV if at all, on a structure from that study. Whatever that state's energy, the charges +1 and −1 cross 1.47 eV above the valence-band top and 0.45 eV below the conduction-band bottom, so the donor level is at least that deep. The charge of −1 may not be stable at all, since the state at a charge of 0 may lie lower.", "Counting from the valence-band top, the study from r²SCAN's energies, in the same gap, has (+1/0) at 1.25 eV; (0/−1) unsettled at 1.49 eV. That study's energy at a charge of 0 isn't plain r²SCAN's, whose self-interaction tends to spread a carrier. The trapped electron's energy is taken from its orbital, as calculated in the same structure without that carrier. Not all of that study's levels are settled.", "At a charge of +1, it has 1 Mg at 1.95 Å and 1 Sn at 2.11 Å, where S had 1 Sn at 2.41 Å, 1 Mg at 2.45 Å and 2 Ag at 2.56 Å (of which 2 Ag are now 3.74 to 3.80 Å away), and lies 0.8 Å off the site. At a charge of −1, it has 1 Mg at 1.83 Å and 1 Ag at 2.46 Å, where S had 1 Sn at 2.41 Å, 1 Mg at 2.45 Å and 2 Ag at 2.56 Å (of which 1 Ag is now 3.58 Å away and 1 Sn is now 2.92 Å away), and lies 1.2 Å off the site.", "With self-interaction taken out, the study in r²SCAN traps an electron 0.68 eV from the conduction-band bottom, at a charge of 0. Methods can differ by half an eV or more on such a carrier, even on one structure.", "These further numbers aren't settled. A state at a charge of 0 isn't counted, since a carrier is bound less than in r²SCAN with its self-interaction taken out. If it is counted, then by HSE06's own states, at +1, 0 and −1, the metastable (+1/0) lies 0.36 eV below the conduction-band bottom."]}, "run_times": {"this_property": ["Our DFT code, r²SCAN single point (8 atoms, 4×4×4 k-mesh): 9 s on 4 vCPUs (Intel Xeon).", "Our DFT code, HSE06 single point (8 atoms, 75 k-points): 37 s on 16 vCPUs (AMD EPYC).", "Our DFT code, r²SCAN single point with band energies (8 atoms, 5×5×5 k-mesh, bands at 4 k-points): 8 s on 4 vCPUs (AMD EPYC).", "Our DFT code, r²SCAN DFPT Γ-point phonons, permittivity and Born charges with their ground state (8 atoms, 128 k-points, further k-points of its own for the field's response): 54 s on 16 vCPUs (AMD EPYC).", "pydefect, finite-size charge corrections, 13 runs: 2 to 3 s each on 4 vCPUs, summing to 37 s.", "Its runs, timed or not, include those on the perfect crystal, and the semilocal search for the defect's structures."]}}